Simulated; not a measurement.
{"formula": "NaYIn2Br6", "space_group": "R3", "property": "band gap", "method": {"name": "HSE06, without phonons or spin–orbit coupling, but for the values that name the coupling", "program": "dft"}, "notes": ["Coordinates of k are in the reciprocal axes of the conventional cell."], "structure": {"cell": {"a": 7.841, "c": 18.693}, "sites": [["Na", "3a", 0, 0, 0], ["Y", "3a", 0, 0, 0.4955], ["In", "3a", 0, 0, 0.2714], ["In", "3a", 0, 0, 0.7775], ["Br", "9b", -0.0003, 0.4178, 0.2401], ["Br", "9b", 0.0881, 0.7305, 0.071]], "relaxed_in": "r²SCAN+rVV10", "starting_structure": "a calculated one from the Alexandria database"}, "values": {"band_gap_eV": 4.03, "gap_type": "direct", "valence_top_at": "zone-boundary point k = (0, 0, 1.5)", "conduction_bottom_at": "zone-boundary point k = (0, 0, 1.5)", "least_direct_gap_eV": 4.03, "band_gap_with_spin_orbit_eV": 4.0}, "ground_state": {"method": "r²SCAN+rVV10", "program": "dft", "energy_above_hull_meV_per_atom": 32, "band_gap_eV": 3.49, "magnetic_order": "none"}, "notes_on_the_results": {"notes": ["The gap with spin–orbit coupling is HSE06's, less the 0.03 eV that the coupling takes from the gap in r²SCAN on this structure."], "on_the_method": {"known_error": "In our tests on ten ionic halides to which it gave 4 to 6 eV, HSE06 was 1.1 to 2.6 eV narrower than the measured band gap."}}, "run_times": {"this_property": ["HSE06 single point with band energies (10 atoms, 16 k-points, bands at 4 k-points): 37 s on 16 vCPUs (Intel Xeon).", "r²SCAN single point, 2 runs (10 atoms): 11 s (3×3×3 k-mesh) and 35 s (5×5×5 k-mesh) on 4 vCPUs (Intel Xeon).", "r²SCAN single point with band energies, 2 runs (10 atoms, 3×3×3 k-mesh): 8 s (bands at 3 k-points) and 26 s (bands at 47 k-points) on 4 vCPUs (Intel Xeon).", "r²SCAN+SOC single point with band energies (10 atoms, 3×3×3 k-mesh, with a search for the band edges over many further k-points): 34 s on 16 vCPUs (Intel Xeon).", "Together these used 24 vCPU-minutes.", "Of these, the runs added for a study of the band edges with spin–orbit coupling (methods run: r²SCAN, r²SCAN+SOC) used 14 vCPU-minutes.", "A calculation may also rest on runs that weren't added for it."]}}